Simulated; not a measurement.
{"formula": "CaAu2Si2", "space_group": "P4/nmm", "property": "optical response and colour of a metal", "method": {"name": "r²SCAN", "program": "dft", "known_error": "In our tests on 21 metals, its reflectance near 633 nm missed the measured one by 4 percentage points in the median, but by 19 to 28 in copper, TiN and AuAl₂, and in an earlier test by 38 in VN."}, "notes": ["The spectrum is that of independent particles, without local fields or spin–orbit coupling. The free electrons' damping isn't calculated, but taken as 0.1 eV. The transitions between bands are smeared by 0.1 eV, and their lifetimes, which would smooth peaks and dips, are left out.", "A reflectance is a flat surface's at normal incidence, and the colour is that of its mirror reflection in daylight. They and ε are means over polarisations. The film is free-standing and has that mean ε, and the sunlight is AM1.5G. The sphere is far smaller than the wavelength, and a value for a range is a mean over photon energy. The dip is the lowest clear local minimum from 390 to 750 nm, and its place is only rough.", "r²SCAN puts the filled d bands of Au too high, so any transitions from them begin too low, in a true metal by some tenths of an eV.", "The lowest plasmon is taken as the first energy at which ε₁ rises through zero with an ε₂ under 2, or under 5 if that zero is sharp. The strongest peak of energy loss can lie far higher. Over 8 eV ε₁ often grazes zero, so the plasmon can be many eV wide, and another zero could have counted. Its energy hasn't been tested against measurement."], "caution": "The crystal's structure or ground state is in some doubt; see the notes after the results.", "values": {"unscreened_plasma_energy_of_free_electrons_eV": 5.47, "least_unscreened_plasma_energy_over_polarisations_eV": 4.98, "polarisation_of_plasmon_and_onset": "across c", "lowest_plasmon_eV": 13.98, "interband_onset_eV": null, "reflectance_percent": {"450 nm": 44, "550 nm": 46, "633 nm": 59, "650 nm": 60}, "permittivity_at_633_nm": {"ε1": -7.0, "ε2": 12}, "dip_in_reflectance": {"wavelength_nm": 520, "reflectance_percent": 42}, "interband_ε2": {"0.5 eV": 48, "0.75 eV": 34, "1 eV": 20, "1.25 eV": 18, "1.5 eV": 14, "2 eV": 11, "3 eV": 12, "5 eV": 6.9}, "plasmonic_quality_−ε1/ε2_at_633_nm": 0.57, "colour_CIELAB": {"L*": 75, "a*": 9, "b*": 5, "C*": 10}, "sunlight_absorbed_by_an_opaque_piece_percent": 38, "daylight_through_a_10_nm_film_percent": 39, "width_of_hyperbolic_range_eV": 0.0, "absorption_of_a_small_sphere_in_water_um2_per_um3": {"400 to 700 nm": 21, "700 to 1350 nm": 6.6}, "mean_interband_ε2_from_800_to_2500_nm": 25}, "structure": {"origin_choice": 2, "cell": {"a": 4.26, "c": 10.46}, "sites": [["Ca", "2c", 0.25, 0.25, 0.2462], ["Au", "2a", 0.75, 0.25, 0], ["Au", "2c", 0.25, 0.25, 0.6324], ["Si", "2b", 0.75, 0.25, 0.5], ["Si", "2c", 0.25, 0.25, 0.865]], "relaxed_in": "r²SCAN", "starting_structure": "a calculated one from the Alexandria database"}, "ground_state": {"method": "r²SCAN", "program": "dft", "energy_above_hull_meV_per_atom": 42, "magnetic_order": "none"}, "notes_on_the_results": {"notes": ["The free electrons' plasma energy is 5.47 eV (5.7 across c and 5.0 along c). The plasmon is given for light polarised across c, where the crystal conducts best. With the transitions between bands, the lowest plasmon lies at 13.98 eV, where that polarisation's ε₁ rises through zero and ε₂, with the free electrons' part, is 1.2.", "Up to 8 eV, the mean ε₂ of the transitions between bands has a local peak of 12 at 2.9 eV. For light polarised across c, the ε₂ of the transitions between bands is already over 1 at 0.3 eV, the lowest energy that is looked at, so no onset is given. A clear window, in which it stays under 1 just above the plasmon, is looked for only where the plasmon lies under 5 eV.", "At 633 nm, depending on the polarisation, it reflects 62% across c and 54% along c, a contrast of 9 points by the unrounded values.", "Between 0.5 and 5 eV, a small sphere of it in water absorbs with its most prominent peak at 2.26 eV, where its cross-section for each volume is 25 μm² per μm³ and ε is −0.98 + 7.4i for the polarisation that absorbs most. By 5 eV that cross-section has risen further, to 66. The sphere's plasmon needs ε₁ near −3.5 and a small ε₂.", "From 2.34 eV to 4.00 eV, ε₁ is negative for one polarisation and positive for another, and that is the widest of several such stretches. But to count as hyperbolic it has to be larger in size than ε₂ in both, and no such range is 0.05 eV wide. Within that stretch it comes nearest at 3.09 eV, where ε is −2.9 + 11i across c and 2.9 + 11i along c.", "The remaining notes are on the crystal's structure and ground state.", "The crystal lies 42 meV per atom above another structure of this formula, one from the Materials Project in space group I4/mmm."]}, "run_times": {"this_property": ["r²SCAN single point with independent-particle optics (10 atoms, 294 k-points, 147-point k-mesh for the optics, 124 bands, k·p interpolation between the k-points): 70 s on 4 vCPUs (Intel Xeon)."]}}